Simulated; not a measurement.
{"formula": "WMoS4", "space_group": "P-3m1", "property": "electronic permittivity and Born charges", "method": {"name": "HSE06 perturbation theory, with the ions held, on the structure from r²SCAN+rVV10", "program": "dft", "known_error": "In our tests of HSE06 on 19 crystals without moments, the electronic permittivity was typically 2% from the measured one, and at worst 35% too low."}, "notes": ["Those differ slightly, which adds to the error of any difference between the runs, and can by itself fail a check.", "The indices and the reflectance, at normal incidence, hold well below the gap and above the vibrations, and the polarisability is by Clausius and Mossotti's relation. A single permittivity is a mean over directions, and the single index and the reflectance follow from the mean electronic permittivity. The principal indices are listed lowest first, and the birefringence is their spread.", "Tensors have x along a and y in the plane of a and b, and a Born tensor is that of the atom at its site's listed position, with a row for each direction of the field. An element's sites are numbered in the structure's order.", "The structure's stability wasn't tested in HSE06.", "The values leave out spin–orbit coupling."], "caution": "Some of these results are doubtful; see the notes after them.", "structure": {"cell": {"a": 3.172, "c": 24.925}, "sites": [["W", "2d", "1/3", "2/3", 0.1253], ["Mo", "2d", "1/3", "2/3", 0.6247], ["S", "2d", "1/3", "2/3", 0.3128], ["S", "2d", "1/3", "2/3", 0.4377], ["S", "2d", "1/3", "2/3", 0.8121], ["S", "2d", "1/3", "2/3", 0.9374]], "relaxed_in": "r²SCAN+rVV10", "starting_structure": "a calculated one from the Alexandria database"}, "values": {"electronic_permittivity": 10.8, "refractive_index": 3.28, "principal_refractive_indices": [2.302, 3.679, 3.679], "birefringence": 1.377, "reflectance_below_the_gap": 0.284, "electronic_polarisability_Å3_per_formula_unit": 19.8, "electronic_permittivity_tensor": [[13.5, 0, 0], [0, 13.5, 0], [0, 0, 5.3]], "born_charges_e": [{"site": "W", "mean": -0.45, "tensor": [[-0.52, 0, 0], [0, -0.52, 0], [0, 0, -0.32]]}, {"site": "Mo", "mean": -0.82, "tensor": [[-1.01, 0, 0], [0, -1.01, 0], [0, 0, -0.44]]}, {"site": "S1", "mean": 0.41, "tensor": [[0.5, 0, 0], [0, 0.5, 0], [0, 0, 0.23]]}, {"site": "S2", "mean": 0.41, "tensor": [[0.5, 0, 0], [0, 0.5, 0], [0, 0, 0.22]]}, {"site": "S3", "mean": 0.22, "tensor": [[0.26, 0, 0], [0, 0.26, 0], [0, 0, 0.15]]}, {"site": "S4", "mean": 0.22, "tensor": [[0.26, 0, 0], [0, 0.26, 0], [0, 0, 0.16]]}]}, "ground_state": {"method": "r²SCAN+rVV10", "program": "dft", "energy_above_hull_meV_per_atom": 0, "magnetic_order": "none"}, "notes_on_the_results": {"notes": ["The field's k-mesh was a little too coarse. So HSE06's response is corrected by two thirds of the change that r²SCAN shows from that mesh to a converged one, since HSE06's electronic permittivity changed by about that share in our tests. Uncorrected, the mean electronic permittivity is 10.65.", "Where the gap without exact exchange is narrow or closed, as it is here, HSE06's electronic permittivity can be far off.", "The remaining notes are on the crystal's structure and ground state.", "The crystal's relaxation moved far from the starting structure.", "At its size, the gap in r²SCAN+rVV10 is typically 20 to 40% too narrow, by our tests, and can be under half the real one."]}, "run_times": {"this_property": ["HSE06 single point (12 atoms, 36 k-points): 14 s on 16 vCPUs (AMD EPYC).", "HSE06 DFPT permittivity and Born charges with their ground state (12 atoms, 36 k-points): 5.2 min on 16 vCPUs (AMD EPYC).", "r²SCAN DFPT permittivity and Born charges with their ground state (12 atoms, 36 k-points): 61 s on 4 vCPUs (AMD EPYC).", "r²SCAN DFPT permittivity and Born charges with their ground state (12 atoms, 144 k-points, further k-points of its own for the field's response): 18 s on 16 vCPUs (AMD EPYC).", "Together these used 96 vCPU-minutes."]}}